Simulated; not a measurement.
{"formula": "In4As3P", "space_group": "P-43m", "property": "point defect", "of": {"defect": "P on In's site"}, "method": {"name": "r²SCAN+rVV10 supercell at one k-point, searched from several starting structures in PBEsol, corrected for its size, and set against HSE06's band edges, with the energies of the states that are stable or nearly so from a larger supercell of 96 atoms", "program": "VASP 6.6.1, with our DFT code for the band edges and the permittivity, and pydefect 0.10.1 for the correction", "known_error": "This sort of defect wasn't checked systematically, but donors' levels deeper than 0.1 eV were 0.4 eV from measured ones on average, and anion vacancies' 0.6 eV; formation energies were 0.5 eV off for Schottky and Frenkel pairs, nearly all in halides, and a like calculation of neutral oxygen vacancies was 0.8 eV off; those tests had no larger supercell."}, "notes": ["Charges from +2 to −4 were calculated, in a supercell of 48 atoms whose images lie 10.4 Å apart. There, at one mean-value k-point, away from Γ, VASP relaxed 29 defect structures with PBEsol, and then, with r²SCAN+rVV10, the best at each charge that the defect held. A relaxation stops, often at its first step in the second functional, once it is predicted to gain under 4 meV more in the first or 8 meV in the second, and that gain is counted. One that runs out of steps may have up to 50 meV left. The size correction (after Kumagai and Oba) uses a static permittivity of 13.9, from our DFT code's perturbation theory with r²SCAN. That functional gives this crystal a direct gap of only 0.37 eV, so the permittivity is a rough one, from a coarse k-mesh that avoids the points of high symmetry.", "Only the nearest neighbours are listed, so longer bonds may be left out."], "caution": "Some of these results are doubtful; see the notes after them.", "structure": {"cell": {"a": 6.032}, "sites": [["In", "4e", 0.246, 0.246, 0.246], ["As", "3c", 0, 0.5, 0.5], ["P", "1a", 0, 0, 0]], "relaxed_in": "r²SCAN+rVV10", "starting_structure": "an ordered model of a disordered alloy, made by putting other elements into a structure from the Materials Project or the Crystallography Open Database and relaxing it with the learned potential PET-OMat"}, "values": {"host_band_gap_eV": 0.65, "stable_charges": [2, 1, 0], "further_charges_may_be_stable": true, "transition_levels": [{"charges": "+2/+1", "above_valence_band_eV": 0.56, "below_conduction_band_eV": 0.09}, {"charges": "+1/0", "above_valence_band_eV": null, "below_conduction_band_eV": null}], "formation_energy_with_fermi_level_at_valence_band_top_eV": {"+2": 0.68, "+1": 1.24, "0": null}, "formation_energy_with_fermi_level_in_mid_gap_eV": 1.33, "growth_for_these_energies": {"favours_the_defect": "most", "chemical_potentials_from_elements_at_0_K_eV": {"P": 0.0, "In": -0.7}, "in_equilibrium_with": ["elemental P", "solid InP from the Materials Project"]}, "opposite_growth": {"chemical_potentials_from_elements_at_0_K_eV": {"P": -0.7, "In": 0.0}, "in_equilibrium_with": ["elemental In", "solid InP from the Materials Project"], "adds_to_formation_energy_eV": 1.41}, "unpaired_electrons": {"+2": 0, "+1": 1}}, "ground_state": {"method": "r²SCAN+rVV10", "program": "our DFT code", "energy_above_hull_meV_per_atom": 3, "magnetic_order": "none"}, "notes_on_the_results": {"notes": ["Aligned by the mean electrostatic potential, HSE06's valence-band top lies 0.16 eV below r²SCAN+rVV10's, and its conduction-band bottom 0.14 eV above r²SCAN+rVV10's, whose gap is 0.35 eV with the supercell's settings. Unless it is said below, a deep level stays put while those edges move, so its depth changes by that edge's shift.", "With r²SCAN+rVV10, VASP also relaxed the states that are stable or nearly so in a larger supercell, of 96 atoms whose images lie 14.8 Å apart, and corrected them likewise. That changed their energies by +0.04 eV at +2, −0.02 eV at +1 and −0.05 eV at 0. The results include those changes, while the structures and any other state's energy are the first cell's. Counting from the valence-band top, the first cell alone gave (+2/+1) at 0.62 eV; (+1/0) not settled.", "The level (+1/0) isn't given: a further electron may well be held like the one before it, but this method can't show how deeply. It isn't known whether the defect can turn negative.", "At a charge of +2, it has 1 P at 2.26 Å and 3 As at 2.38 Å, where In had 1 P at 2.57 Å and 3 As at 2.63 Å. At a charge of +1, with one unpaired electron and 74% of the atoms' spin on two P and three As, it has 1 P at 2.37 Å and 3 As at 2.42 to 2.46 Å, where In had 1 P at 2.57 Å and 3 As at 2.63 Å.", "At a charge of 0 it or the atoms near it can rearrange, but the best such structure that was found misses being stable by 0.14 eV where it comes nearest: it has 1 P at 2.24 Å and 2 As at 2.39 Å, where In had 1 P at 2.57 Å and 3 As at 2.63 Å (of which 1 As is now 3.61 Å away), and lies 1.3 Å off the site.", "These energies put the crystal 3 meV per atom above its competing phases of other formulas, which is within the functional's error, so it is taken as level with them, which narrows the chemical potentials' range or fixes them.", "These further numbers aren't settled. By r²SCAN+rVV10's own states, at +2, +1, 0, −1, −2, −3 and −4, (+1/0) lies 0.14 eV inside the conduction band.", "These numbers aren't settled, and are only for information. With the Fermi level at the valence-band top, the formation energy came out at 1.89 eV or less at a charge of 0. A bound isn't a run's energy, but that of the next charge with a weakly bound carrier added.", "With the Fermi level at the valence-band top, the formation energy is 3.49 eV at a charge of −1, 5.05 eV at −2, 7.09 eV at −3 and 8.94 eV at −4. By these runs those charges are never stable, and in a larger cell the defect may not keep them.", "Another form of this crystal is 1 meV per atom lower, so this one may be unstable to a distortion that this supercell can't hold.", "The remaining notes are on the crystal's structure and ground state.", "In r²SCAN+rVV10, a gap as narrow as this crystal's is often half the real one, or less."]}, "run_times": {"this_property": ["Our DFT code, r²SCAN single point, 2 runs (8 atoms): 6 s (54 k-points) and 9 s (256 k-points) on 4 vCPUs (AMD EPYC).", "Our DFT code, r²SCAN single point with band energies, 4 runs (8 atoms, 5×5×5 k-mesh): from 6 s (bands at 2 k-points) to 11 s (bands at 4 k-points) on 4 vCPUs (AMD EPYC), summing to 37 s.", "Our DFT code, HSE06 single point with band energies (8 atoms, 5×5×5 k-mesh, bands at 2 k-points): 53 s on 16 vCPUs (AMD EPYC).", "Our DFT code, r²SCAN DFPT permittivity and Born charges with their ground state (8 atoms, 54 k-points): 2.2 min on 4 vCPUs (AMD EPYC).", "Our DFT code, r²SCAN DFPT Γ-point phonons with their ground state (8 atoms, 54 k-points): 11 min on 4 vCPUs (AMD EPYC).", "pydefect, finite-size charge corrections, 32 runs: 1 to 2 s each on 4 vCPUs, summing to 57 s.", "Its runs, timed or not, include those on the perfect crystal, and any on an element, but not those behind its hull of competing phases."]}}